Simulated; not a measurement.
{"formula": "ScAlB3", "space_group": "Cmcm", "property": "Bader charges", "method": {"name": "r²SCAN, with Bader's analysis of the density", "program": "our DFT code", "known_error": "In our tests on over 100 crystals, our DFT code's and VASP's mean charges of an element differed by 0.01 e in the median, and by about 0.3 e at most, in perchlorates, where our DFT code's match a calculation with all the electrons."}, "notes": ["Sites are numbered by element in the order of the structure's list, and are given only where an element's atoms differ by 0.05 e or more.", "A Bader charge is not an oxidation state: in a salt it's usually smaller, and in an alloy it also counts how the atoms share the space.", "Our own script averages the atoms' charges, and gives any maximum of the density on a bond between two like atoms of a non-metal or metalloid to those atoms.", "Electrons between the atoms, as in an electride, count as an atom's unless the density has a maximum there."], "values": {"mean_charges_e": {"Sc": 1.54, "Al": 2.18, "B": -1.24}, "charges_of_unlike_sites_e": {"B1": -1.08, "B2": -0.74, "B3": -1.9}, "mean_basin_volumes_Å3": {"Sc": 9.1, "Al": 4.9, "B": 11.8}}, "structure": {"cell": {"a": 3.471, "b": 18.224, "c": 3.129}, "sites": [["Sc", "4c", 0, 0.0744, 0.25], ["Al", "4c", 0, 0.7953, 0.25], ["B", "4c", 0, 0.3765, 0.25], ["B", "4c", 0, 0.4758, 0.25], ["B", "4c", 0, 0.6749, 0.25]], "relaxed_in": "r²SCAN", "starting_structure": "a calculated one from the Alexandria database"}, "ground_state": {"method": "r²SCAN", "program": "our DFT code", "energy_above_hull_meV_per_atom": 30, "magnetic_order": "none"}, "run_times": {"this_property": ["Our DFT code, r²SCAN single point with Bader charges (10 atoms, 880 k-points): 23 s on 4 vCPUs (AMD EPYC)."]}}